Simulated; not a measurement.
{"formula": "HfZrO4", "space_group": "P2_1", "property": "a dopant's or impurity's charge states, levels and formation energy", "of": {"defect": "Ag on Hf's site"}, "series": ["Guests on Hf's site in HfZrO4 (P2_1)", "Ag on Hf's site in different crystals"], "results": {"r²SCAN": {"method": {"name": "r²SCAN supercell at one k-point, searched from several starting structures in PBEsol, corrected for its size, and set against HSE06's band edges, with the energies of the states that are stable or nearly so from a larger supercell of 192 atoms", "program": "VASP 6.6.1 for the supercells and the alignment of the band edges, and our DFT code for the host's permittivities, gap in HSE06 and competing phases, with our own scripts for the search, the relaxations and the size correction", "known_error": "As it's run here, against 33 measured levels of 4d and 5d metals on a site (21 in Si or Ge), this method was 0.18 eV off on average, or 14% of the gap (35% at worst), and mostly too high, where guessing mid-gap is 26% off. Any that it didn't find in the gap (5) count as at its edge. That passed our mark. The tests of the method as it's run here weren't blind: the calculation, and our rules for which values count, were refined after results on those cases had been seen, though nothing was fitted to them. Formation energies were checked only for 8 interstitial 3d metals in Si, and were 0.43 eV (16%) from measured ones on average, and mostly too low.", "formation_energies": "They are VASP's, all lowered by 0.20 eV, which is our DFT code's difference from it on single points at a charge of −2, each with its own elements. That is because VASP's PAW files here are lighter."}, "values": {"host_band_gap_in_HSE06_eV": 5.71, "stable_charges": [1, 0, -1, -2, -3], "transition_levels": [{"charges": "+1/0", "above_valence_band_eV": 0.74, "below_conduction_band_eV": 4.96}, {"charges": "0/-1", "above_valence_band_eV": 1.32, "below_conduction_band_eV": 4.39}, {"charges": "-1/-2", "above_valence_band_eV": 2.03, "below_conduction_band_eV": 3.67}, {"charges": "-2/-3", "above_valence_band_eV": 2.98, "below_conduction_band_eV": 2.72}], "formation_energy_with_fermi_level_at_valence_band_top_eV": {"+1": 3.06, "0": 3.8, "-1": 5.12, "-2": 7.15, "-3": 10.13}, "formation_energy_with_fermi_level_in_mid_gap_eV": 1.45, "growth_for_these_energies": {"favours_the_defect": "most", "chemical_potentials_from_elements_at_0_K_eV": {"Ag": 0.0, "Hf": -9.21}, "in_equilibrium_with": ["the phases into which the crystal would decompose, in its place", "elemental Ag", "O₂ gas at 1000 K and 1 bar", "solid HfO₂ from the Materials Project"]}, "unpaired_electrons": {"+1": 0, "0": 1, "-1": 0, "-2": 1, "-3": 0}, "capture_of_a_carrier": {"charge_before": -3, "captures": "hole", "zero_phonon_line_eV": 2.98, "relaxation_energy_eV": 0.91, "mean_phonon_energy_meV": 59, "huang_rhys_factor": 15.4, "classical_barrier_to_nonradiative_capture_eV": 1.18, "emission_peak_if_radiative_eV": 2.07, "emission_width_at_300_K_eV": 0.6}}, "bader_charges": {"method": "Bader's partition of r²SCAN's density in our DFT code, on VASP's structures and spins, in units of e. They are usually much smaller than formal charges.", "by_the_cell's_charge": {"+1": {"guest": 1.46, "atom_that_it_replaces": 2.74, "nearest_neighbours": [{"element": "O", "count": 6, "mean_charge": -1.11, "in_the_perfect_crystal": -1.36}]}, "0": {"guest": 1.35, "atom_that_it_replaces": 2.74, "nearest_neighbours": [{"element": "O", "count": 5, "mean_charge": -1.14, "in_the_perfect_crystal": -1.36}]}, "−1": {"guest": 1.24, "atom_that_it_replaces": 2.74, "nearest_neighbours": [{"element": "O", "count": 5, "mean_charge": -1.21, "in_the_perfect_crystal": -1.36}]}, "−2": {"guest": 1.05, "atom_that_it_replaces": 2.74, "nearest_neighbours": [{"element": "O", "count": 5, "mean_charge": -1.27, "in_the_perfect_crystal": -1.36}]}, "−3": {"guest": 0.7, "atom_that_it_replaces": 2.74, "nearest_neighbours": [{"element": "O", "count": 7, "mean_charge": -1.31, "in_the_perfect_crystal": -1.36}]}}}, "second_code": {"method": "Our DFT code repeated the stable states in r²SCAN as single points on VASP's structures and spins, with its own PAW files and its own energies of the elements. It then searched each for a lower electronic state, with the spin free and the atoms held. The structures, the band edges, any change in a larger supercell and any hydrogen-like estimate are taken from the first calculation, so those aren't checked.", "levels_above_valence_band": {"(+1/0)": {"VASP_eV": 0.74, "dft_eV": 0.77, "difference_as_percent_of_the_gap": 0.4}, "(0/−1)": {"VASP_eV": 1.32, "dft_eV": 1.34, "difference_as_percent_of_the_gap": 0.3}, "(−1/−2)": {"VASP_eV": 2.03, "dft_eV": 2.05, "difference_as_percent_of_the_gap": 0.2}, "(−2/−3)": {"VASP_eV": 2.98, "dft_eV": 2.98, "difference_as_percent_of_the_gap": -0.1}}, "formation_energy_from_the_elements_in_mid_gap": {"VASP_eV": 10.85, "dft_eV": 10.66, "difference_as_percent": -1.8}, "search_by_charge": {"+1": "It found no state more than 0.05 eV lower.", "0": "It found no state more than 0.05 eV lower.", "−1": "It found no state more than 0.05 eV lower.", "−2": "It found no state more than 0.05 eV lower.", "−3": "It found no state more than 0.05 eV lower."}}, "g0w0": {"method": "Our DFT code ran G₀W₀ from r²SCAN, without spin–orbit coupling, on the host's own cell, with a k-mesh of 3×3×3, and on the defect's closed shells, with the supercell's 96 sites and one k-point. A closed shell's quasiparticle gives the level with the atoms held, and our own code corrects that for the cell's size, taking its charge as a point. VASP's energy of the relaxation that follows is added where an electron leaves, and subtracted where one arrives. A level that takes several electrons at once is the mean of its steps. These levels weren't converged in the cell's size or checked against measurements, and a d or f level can depend strongly on the functional from which G₀W₀ starts.", "host's_gap_eV": 6.01, "levels": {"(+1/0)": {"r²SCAN's_level_as_percent_of_HSE06's_gap": 13, "doubt": "Our DFT code warned of this quasiparticle, or it mixes several of r²SCAN's orbitals.", "G₀W₀'s_level_above_its_valence_band_eV": 0.65, "as_percent_of_its_gap": 11, "steps": [{"from_charge": 1, "to_charge": 0, "G₀W₀'s_level_with_the_atoms_held_eV": 1.28, "r²SCAN's_relaxation_energy_eV": 0.63}]}, "(0/−1)": {"r²SCAN's_level_as_percent_of_HSE06's_gap": 23, "G₀W₀'s_level_above_its_valence_band_eV": 1.12, "as_percent_of_its_gap": 19, "steps": [{"from_charge": -1, "to_charge": 0, "G₀W₀'s_level_with_the_atoms_held_eV": 0.51, "r²SCAN's_relaxation_energy_eV": 0.62, "change_in_a_larger_supercell_eV": -0.01}]}, "(−1/−2)": {"r²SCAN's_level_as_percent_of_HSE06's_gap": 36, "G₀W₀'s_level_above_its_valence_band_eV": 1.9, "as_percent_of_its_gap": 32, "steps": [{"from_charge": -1, "to_charge": -2, "G₀W₀'s_level_with_the_atoms_held_eV": 2.89, "r²SCAN's_relaxation_energy_eV": 0.96, "change_in_a_larger_supercell_eV": -0.04}]}, "(−2/−3)": {"r²SCAN's_level_as_percent_of_HSE06's_gap": 52, "G₀W₀'s_level_above_its_valence_band_eV": 2.95, "as_percent_of_its_gap": 49, "steps": [{"from_charge": -3, "to_charge": -2, "G₀W₀'s_level_with_the_atoms_held_eV": 2.03, "r²SCAN's_relaxation_energy_eV": 0.91, "change_in_a_larger_supercell_eV": 0.01}]}}}}, "HSE06": {"method": {"name": "HSE06 supercell at one k-point, with the atoms relaxed from where r²SCAN left them after a search in PBEsol, and also from where the other hybrid did, and corrected for its size, with r²SCAN's changes of energy in a larger supercell of 192 atoms", "program": "Our DFT code, after the semilocal runs in VASP 6.6.1, with our own scripts for the search, the relaxations and the size correction", "known_error": "As it's run here, against 33 measured levels of 4d and 5d metals on a site (21 in Si or Ge), this method was 0.12 eV off on average, or 10% of the gap (32% at worst), and mostly too high, where guessing mid-gap is 26% off. Any that it didn't find in the gap (6) count as at its edge. That passed our mark. The tests of the method as it's run here weren't blind: the calculation, and our rules for which values count, were refined after results on those cases had been seen, though nothing was fitted to them."}, "values": {"host_band_gap_eV": 5.74, "stable_charges": [1, 0, -1, -2, -3], "transition_levels": [{"charges": "+1/0", "above_valence_band_eV": 0.6, "below_conduction_band_eV": 5.13}, {"charges": "0/-1", "above_valence_band_eV": 1.1, "below_conduction_band_eV": 4.63}, {"charges": "-1/-2", "above_valence_band_eV": 1.77, "below_conduction_band_eV": 3.97}, {"charges": "-2/-3", "above_valence_band_eV": 2.85, "below_conduction_band_eV": 2.88}], "capture_of_a_carrier": {"charge_before": -2, "captures": "electron", "zero_phonon_line_eV": 2.88, "relaxation_energy_eV": 1.02, "mean_phonon_energy_meV": 66, "huang_rhys_factor": 15.6, "classical_barrier_to_nonradiative_capture_eV": 0.84, "emission_peak_if_radiative_eV": 1.86, "emission_width_at_300_K_eV": 0.66}}}, "DD-RSH-CAM": {"method": {"name": "DD-RSH-CAM supercell at one k-point, with the atoms relaxed from where r²SCAN left them after a search in PBEsol, and also from where the other hybrid did, and corrected for its size, with r²SCAN's changes of energy in a larger supercell of 192 atoms", "program": "Our DFT code, after the semilocal runs in VASP 6.6.1, with our own scripts for the search, the relaxations and the size correction", "known_error": "As it's run here, against 31 measured levels of 4d and 5d metals on a site (21 in Si or Ge), this method was 0.17 eV off on average, or 13% of the gap (32% at worst), and mostly too high, where guessing mid-gap is 25% off. Any that it didn't find in the gap (6) count as at its edge. That passed our mark. It gave no value for 2 more. The tests of the method as it's run here weren't blind: the calculation, and our rules for which values count, were refined after results on those cases had been seen, though nothing was fitted to them."}, "values": {"host_band_gap_eV": 6.72, "stable_charges": [1, 0, -1, -2, -3], "transition_levels": [{"charges": "+1/0", "above_valence_band_eV": 1.35, "below_conduction_band_eV": 5.37}, {"charges": "0/-1", "above_valence_band_eV": 1.82, "below_conduction_band_eV": 4.9}, {"charges": "-1/-2", "above_valence_band_eV": 2.07, "below_conduction_band_eV": 4.65}, {"charges": "-2/-3", "above_valence_band_eV": 3.28, "below_conduction_band_eV": 3.44}], "capture_of_a_carrier": {"charge_before": -2, "captures": "electron", "zero_phonon_line_eV": 3.44, "relaxation_energy_eV": 1.23, "mean_phonon_energy_meV": 68, "huang_rhys_factor": 18.1, "classical_barrier_to_nonradiative_capture_eV": 1.0, "emission_peak_if_radiative_eV": 2.21, "emission_width_at_300_K_eV": 0.73}}}}, "formation_energy_from_the_elements_in_mid_gap": {"about": "The guest comes from its element at 0 K, and any atom that it replaces returns to its own, so no compound limits their chemical potentials. The Fermi level is in the middle of HSE06's gap, and each method has its own lowest charge there. The elements have r²SCAN's structures and magnetic orders in each method, but for weak moments and moves worth under 0.05 eV, and any change that r²SCAN found in a larger supercell is added in each. Unless it's noted otherwise, the r²SCAN and rev-vdW-DF2 values are VASP's, shifted by our DFT code's difference from it on single points in r²SCAN. The HSE06 value comes from the same code and supercells as its levels, with no dispersion forces. The rev-vdW-DF2 value comes from single points in VASP on r²SCAN's structures and spins, at each charge within 0.5 eV of the lowest in r²SCAN. HSE06's and rev-vdW-DF2's formation energies haven't been checked against measurements. The charge in mid-gap is −2 in r²SCAN, −3 in HSE06, −2 in rev-vdW-DF2. HSE06's value rests on elemental Hf, and a hybrid is poorly suited to a metal with partly filled d bands.", "r²SCAN": {"program": "VASP, shifted towards our DFT code", "charge": -2, "energy_eV": 10.66}, "HSE06": {"program": "our DFT code", "charge": -3, "energy_eV": 10.86, "by_charge_with_fermi_level_at_valence_band_top_eV": {"+1": 13.14, "0": 13.74, "−1": 14.84, "−2": 16.61, "−3": 19.46}}, "rev-vdW-DF2": {"program": "VASP, shifted towards our DFT code", "charge": -2, "energy_eV": 10.14}, "agreement": {"on_the_sign": "they agree", "spread_eV": 0.72, "spread_as_percent_of_the_mean_size": 7}}, "explaining_quantities": {"about": "These are for the first supercell, and the charges that came out stable, except those whose energy is only an estimate. Each functional relaxes from the last one's structure, and stops once it's predicted to gain under 8 meV more (16 in r²SCAN, after its first step), so distances may be a few hundredths of an Å off its own minimum, or still the last one's. One k-point can split bonds that should be equal, by as much as 6% for a soft centre in a narrow gap, and so a splitting of that size doesn't show a real distortion. A guest's move off its site may be false too. Orbitals are Kohn–Sham ones at the supercell's one k-point, which misses the band edges, and count from that functional's own valence-band top with no correction for the cell's charge, so they aren't transition levels. The nearest atoms needn't all be bonded.", "host_band_edges_on_r²SCAN's_structure_with_the_mean_potentials_aligned": {"r²SCAN": {"valence_band_top_eV": 0.0, "conduction_band_bottom_eV": 4.57}, "HSE06": {"valence_band_top_eV": -0.73, "conduction_band_bottom_eV": 4.98}}, "host_static_permittivity_in_r²SCAN_principal_values": [20.5, 24.6, 25.8], "r²SCAN": {"moments_and_shares": "within VASP's atomic spheres", "nearest_atoms_of_the_replaced_atom_Å": {"O": [2.03, 2.11, 2.13, 2.13, 2.14, 2.23, 2.25]}, "by_charge": {"+1": {"no_atom_moved_in_this_functional": true, "nearest_atoms_Å": {"O": [2.03, 2.06, 2.06, 2.08, 2.08, 2.24, 2.77]}, "guest_off_its_site_Å": 0.29, "largest_move_of_a_host_atom_Å": 0.24, "the_cell's_moment_μB": 0, "highest_filled_orbital": {"eV": -0.1, "percent_on_the_guest": 0}, "lowest_empty_orbital": {"eV": 0.31, "percent_on_the_guest": 28}}, "0": {"nearest_atoms_Å": {"O": [2.03, 2.03, 2.08, 2.09, 2.23, 2.51, 2.69]}, "guest_off_its_site_Å": 0.25, "largest_move_of_a_host_atom_Å": 0.39, "the_cell's_moment_μB": 1, "moment_on_the_guest_μB": 0.23, "highest_filled_orbital": {"eV": -0.03, "percent_on_the_guest": 14}, "lowest_empty_orbital": {"eV": 0.76, "percent_on_the_guest": 28}}, "-1": {"no_atom_moved_in_this_functional": true, "nearest_atoms_Å": {"O": [2.01, 2.04, 2.09, 2.09, 2.43, 2.61, 2.71]}, "guest_off_its_site_Å": 0.23, "largest_move_of_a_host_atom_Å": 0.57, "the_cell's_moment_μB": 0, "highest_filled_orbital": {"eV": 0.38, "percent_on_the_guest": 28}, "lowest_empty_orbital": {"eV": 1.4, "percent_on_the_guest": 42}}, "-2": {"no_atom_moved_in_this_functional": true, "nearest_atoms_Å": {"O": [2.09, 2.16, 2.2, 2.25, 2.45, 2.58, 2.67]}, "guest_off_its_site_Å": 0.2, "largest_move_of_a_host_atom_Å": 0.56, "the_cell's_moment_μB": 1, "moment_on_the_guest_μB": 0.47, "highest_filled_orbital": {"eV": 0.98, "percent_on_the_guest": 42}, "lowest_empty_orbital": {"eV": 1.97, "percent_on_the_guest": 53}}, "-3": {"nearest_atoms_Å": {"O": [2.19, 2.3, 2.33, 2.48, 2.48, 2.51, 2.54]}, "guest_off_its_site_Å": 0.11, "largest_move_of_a_host_atom_Å": 0.45, "the_cell's_moment_μB": 0, "highest_filled_orbital": {"eV": 2.0, "percent_on_the_guest": 67}, "lowest_empty_orbital": {"eV": 4.64, "percent_on_the_guest": 0}}}}, "HSE06": {"moments_and_shares": "Hirshfeld's and Voronoi's, in our DFT code", "nearest_atoms_of_the_replaced_atom_Å": {"O": [2.04, 2.12, 2.14, 2.14, 2.14, 2.23, 2.26]}, "by_charge": {"+1": {"nearest_atoms_Å": {"O": [2.0, 2.05, 2.06, 2.46, 2.53, 2.73]}, "guest_off_its_site_Å": 0.24, "largest_move_of_a_host_atom_Å": 0.64, "the_cell's_moment_μB": 0, "highest_filled_orbital": {"eV": -0.11, "percent_on_the_guest": 1}, "lowest_empty_orbital": {"eV": 1.74, "percent_on_the_guest": 5}}, "0": {"nearest_atoms_Å": {"O": [2.0, 2.05, 2.06, 2.23, 2.55, 2.73]}, "guest_off_its_site_Å": 0.27, "largest_move_of_a_host_atom_Å": 0.41, "the_cell's_moment_μB": 1, "moment_on_the_guest_μB": 0.19, "highest_filled_orbital": {"eV": -0.05, "percent_on_the_guest": 5}, "lowest_empty_orbital": {"eV": 1.92, "percent_on_the_guest": 20}}, "-1": {"nearest_atoms_Å": {"O": [2.0, 2.02, 2.07, 2.09, 2.43, 2.59, 2.72]}, "guest_off_its_site_Å": 0.22, "largest_move_of_a_host_atom_Å": 0.55, "the_cell's_moment_μB": 0, "highest_filled_orbital": {"eV": 0.32, "percent_on_the_guest": 18}, "lowest_empty_orbital": {"eV": 2.56, "percent_on_the_guest": 39}}, "-2": {"nearest_atoms_Å": {"O": [2.09, 2.16, 2.2, 2.25, 2.44, 2.56, 2.67]}, "guest_off_its_site_Å": 0.19, "largest_move_of_a_host_atom_Å": 0.54, "the_cell's_moment_μB": 1, "moment_on_the_guest_μB": 0.52, "highest_filled_orbital": {"eV": 0.76, "percent_on_the_guest": 30}, "lowest_empty_orbital": {"eV": 3.13, "percent_on_the_guest": 51}}, "-3": {"nearest_atoms_Å": {"O": [2.19, 2.32, 2.34, 2.47, 2.48, 2.51, 2.56]}, "guest_off_its_site_Å": 0.11, "largest_move_of_a_host_atom_Å": 0.45, "the_cell's_moment_μB": 0, "highest_filled_orbital": {"eV": 1.84, "percent_on_the_guest": 57}, "lowest_empty_orbital": {"eV": 5.83, "percent_on_the_guest": 0}}}}, "DD-RSH-CAM": {"moments_and_shares": "Hirshfeld's and Voronoi's, in our DFT code", "nearest_atoms_of_the_replaced_atom_Å": {"O": [2.04, 2.11, 2.12, 2.12, 2.15, 2.24, 2.3]}, "by_charge": {"+1": {"nearest_atoms_Å": {"O": [2.04, 2.06, 2.45, 2.53, 2.77]}, "guest_off_its_site_Å": 0.23, "largest_move_of_a_host_atom_Å": 0.64, "the_cell's_moment_μB": 0, "highest_filled_orbital": {"eV": -0.1, "percent_on_the_guest": 0}, "lowest_empty_orbital": {"eV": 3.31, "percent_on_the_guest": 6}}, "0": {"nearest_atoms_Å": {"O": [2.05, 2.06, 2.47, 2.6, 2.76]}, "guest_off_its_site_Å": 0.24, "largest_move_of_a_host_atom_Å": 0.68, "the_cell's_moment_μB": 1, "moment_on_the_guest_μB": 0.05, "highest_filled_orbital": {"eV": -0.08, "percent_on_the_guest": 1}, "lowest_empty_orbital": {"eV": 3.49, "percent_on_the_guest": 39}}, "-1": {"nearest_atoms_Å": {"O": [2.1, 2.13, 2.14, 2.16, 2.21, 2.47, 2.7]}, "guest_off_its_site_Å": 0.23, "largest_move_of_a_host_atom_Å": 0.27, "the_cell's_moment_μB": 2, "moment_on_the_guest_μB": 0.76, "highest_filled_orbital": {"eV": 0.21, "percent_on_the_guest": 19}, "lowest_empty_orbital": {"eV": 3.36, "percent_on_the_guest": 32}}, "-2": {"nearest_atoms_Å": {"O": [2.08, 2.16, 2.21, 2.25, 2.42, 2.53, 2.68]}, "guest_off_its_site_Å": 0.17, "largest_move_of_a_host_atom_Å": 0.51, "the_cell's_moment_μB": 1, "moment_on_the_guest_μB": 0.57, "highest_filled_orbital": {"eV": 0.62, "percent_on_the_guest": 24}, "lowest_empty_orbital": {"eV": 4.37, "percent_on_the_guest": 54}}, "-3": {"nearest_atoms_Å": {"O": [2.2, 2.33, 2.37, 2.45, 2.49, 2.5, 2.58]}, "guest_off_its_site_Å": 0.1, "largest_move_of_a_host_atom_Å": 0.43, "the_cell's_moment_μB": 0, "highest_filled_orbital": {"eV": 1.57, "percent_on_the_guest": 52}, "lowest_empty_orbital": {"eV": 6.82, "percent_on_the_guest": 0}}}}}, "structure": {"host": {"relaxed_in": "r²SCAN", "relaxed_by": "our DFT code", "cell": {"a": 5.051, "b": 5.078, "c": 5.266, "beta": 90.03}, "sites": [["Hf", "2a", 0.2324, 0, 0.032], ["Zr", "2a", 0.234, 0.501, 0.4687], ["O", "2a", 0.0368, 0.2497, 0.7328], ["O", "2a", 0.0386, 0.7501, 0.7708], ["O", "2a", 0.428, 0.1385, 0.3663], ["O", "2a", 0.4337, 0.6431, 0.1328]], "starting_structure": "an ordered model of a disordered alloy, made by putting other elements into a structure from the Materials Project or the Crystallography Open Database and relaxing it with the learned potential PET-OMat"}, "defect_in_r²SCAN": {"supercell_vectors_Å": [[-0.005, 0.0, 10.532], [10.099, 0.0, 5.265], [-0.002, 10.155, 5.266]], "the_16_nearest_atoms_from_the_guest_by_charge_Å": {"+1": [["O", 0.88, 0.84, 1.63], ["O", -1.41, -1.05, 1.07], ["O", 1.59, 0.87, -0.98], ["O", -1.05, -0.98, -1.5], ["O", 0.93, -1.83, 0.34], ["O", -1.45, 1.49, 0.85], ["O", -1.21, 1.6, -1.9], ["Zr", -0.06, -2.35, 2.2], ["O", 1.67, -1.66, -2.26], ["Hf", -2.43, -2.33, -0.52], ["Zr", -0.09, 2.76, 2.11], ["Zr", -2.46, 0.24, 2.47], ["O", 0.94, 3.49, 0.36], ["Zr", 2.68, 0.19, 2.46], ["Hf", 2.71, -2.38, -0.55], ["Hf", -2.41, 2.73, -0.56]], "0": [["O", 1.58, 0.86, -0.94], ["O", 0.84, 0.85, 1.65], ["O", -1.05, -1.01, -1.48], ["O", -1.42, -1.05, 1.11], ["O", 0.9, -2.0, 0.44], ["O", -1.65, 1.56, 1.07], ["O", -1.25, 1.58, -1.79], ["O", 1.63, -1.67, -2.18], ["Zr", -0.12, -2.37, 2.27], ["Hf", -2.45, -2.32, -0.44], ["Zr", -0.17, 2.74, 2.17], ["Zr", -2.48, 0.25, 2.53], ["O", 0.89, 3.48, 0.43], ["Hf", 2.68, -2.41, -0.49], ["Zr", 2.61, 0.19, 2.54], ["Hf", -2.44, 2.71, -0.44]], "-1": [["O", 1.57, 0.85, -0.93], ["O", 0.82, 0.85, 1.66], ["O", -1.07, -1.02, -1.48], ["O", -1.43, -1.05, 1.11], ["O", 0.91, -2.2, 0.49], ["O", -1.73, 1.58, 1.14], ["O", -1.28, 1.58, -1.79], ["O", 1.62, -1.72, -2.17], ["Zr", -0.1, -2.41, 2.24], ["Hf", -2.44, -2.32, -0.42], ["Zr", -0.19, 2.72, 2.19], ["Zr", -2.49, 0.23, 2.55], ["O", 0.87, 3.46, 0.45], ["Hf", 2.61, -2.46, -0.44], ["Zr", 2.58, 0.16, 2.55], ["Hf", -2.46, 2.68, -0.42]], "-2": [["O", 1.64, 0.88, -0.95], ["O", 0.87, 0.9, 1.76], ["O", -1.14, -1.12, -1.51], ["O", -1.52, -1.16, 1.18], ["O", 0.87, -2.23, 0.5], ["O", -1.72, 1.53, 1.16], ["O", -1.29, 1.53, -1.76], ["O", 1.6, -1.74, -2.14], ["Zr", -0.14, -2.43, 2.24], ["Hf", -2.45, -2.36, -0.39], ["Zr", -0.17, 2.68, 2.21], ["Zr", -2.48, 0.17, 2.56], ["O", 0.89, 3.45, 0.47], ["Hf", 2.58, -2.48, -0.42], ["Zr", 2.55, 0.15, 2.57], ["Hf", -2.46, 2.64, -0.39]], "-3": [["O", 1.78, 0.86, -0.93], ["O", -1.17, -1.31, -1.49], ["O", 0.99, 0.89, 1.91], ["O", -1.6, -1.37, 1.32], ["O", 0.91, -2.23, 0.58], ["O", -1.66, 1.42, 1.24], ["O", -1.27, 1.41, -1.7], ["O", 1.64, -1.84, -2.07], ["Zr", -0.12, -2.52, 2.28], ["Zr", -0.1, 2.56, 2.29], ["Hf", -2.42, -2.49, -0.31], ["Hf", -2.41, 2.52, -0.31], ["O", 0.97, 3.38, 0.56], ["Zr", -2.42, 0.04, 2.62], ["Zr", -2.45, 0.02, -2.62], ["O", 0.86, 0.7, -3.47]]}}}, "notes": {"on all the methods": ["Charges from +1 to −3 were calculated, in a supercell of 96 atoms whose images lie 10.5 Å apart. There, at one mean-value k-point, away from Γ, VASP relaxed 107 defect structures with PBEsol, and then, with r²SCAN, the best at each charge that the defect held. A relaxation stops, often at its first step in the second functional, once it is predicted to gain under 4 meV more in the first or 8 meV in the second (16 after its first step), and that gain is counted. One that runs out of steps may have up to 50 meV left. The size correction (after Kumagai and Oba) uses a static permittivity of 20 to 26 by axis. Of the structures in PBEsol, 36 began from random distortions, at charges of +1, 0, −1, −2 and −3, and two of these came to no usable end. Where PBEsol left other forms near the best there, the lowest few were relaxed in r²SCAN too. Next, four in PBEsol began from the best structure of a nearby charge. Last, at +1, 16 in PBEsol began with two of the host's O atoms joined. That stage found no clearly lower state that is counted.", "Only the nearest neighbours are listed, so longer bonds may be left out.", "Every value leaves out spin–orbit coupling, which in r²SCAN narrows the host's gap by 0.03 eV (1%).", "The host was relaxed with its symmetry kept. On a coarser k-mesh that both codes took, VASP's gap with the supercell's PAW files differs from our DFT code's in HSE06 by −0.027 eV (−0.5%), and in DD-RSH-CAM by −0.045 eV (−0.7%). The conduction-band bottom is set by our DFT code's gap, so depths below it from VASP's cells would change by as much against VASP's own.", "DD-RSH-CAM's share of exact exchange comes from the electronic permittivity in r²SCAN, and wasn't made self-consistent. Fitted to the screening in the random-phase approximation on r²SCAN's bands, its inverse range is 1.51 Å⁻¹.", "The search can still miss a lower structure. In 91 settled defects of a random sample, twelve further random starting structures at each charge that they held lowered the least energy at some Fermi level by over 0.1 eV in 11, in r²SCAN's first supercell. The median of those falls was 0.4 eV (17% of the gap), and the largest 1.9 eV. Counting unstable charges too, 27 of 424 states fell by over 0.1 eV. This record's values include no such further random structures.", "To scale any error here, 0.1 eV is 1.8% of this crystal's gap in HSE06. The tests and other runs of ours that the methods' notes cite mostly used earlier builds of the programs."], "on r²SCAN": ["Aligned by the mean electrostatic potential, HSE06's valence-band top lies 0.73 eV below r²SCAN's, and its conduction-band bottom 0.41 eV above r²SCAN's, whose gap is 4.57 eV with the supercell's settings. Unless it is said below, a deep level stays put while those edges move, so its depth changes by that edge's shift.", "With r²SCAN, VASP also relaxed the states that are stable or nearly so in a larger supercell, of 192 atoms whose images lie 14.3 Å apart, and corrected them likewise. That changed their energies by +0.01 eV at +1, +0.01 eV at 0, 0.00 eV at −1, −0.04 eV at −2 and −0.02 eV at −3. The results include those changes, while the structures and the relaxation that follows a capture are the first cell's. Any other charge takes the change of the nearest one that was repeated. Counting from the valence-band top, the first cell alone gave (+1/0) at 0.75 eV; (0/−1) at 1.33 eV; (−1/−2) at 2.07 eV; (−2/−3) at 2.97 eV.", "At a charge of −3, it has 7 O at 2.19 to 2.54 Å, where Hf had 7 O at 2.03 to 2.25 Å. At a charge of −2, with one unpaired electron and 49% of the atoms' spin on one Ag, it has 5 O at 2.09 to 2.45 Å, where Hf had 7 O at 2.03 to 2.25 Å (of which 2 O are now 2.58 to 2.67 Å away). At a charge of −1, it has 5 O at 2.01 to 2.43 Å, where Hf had 7 O at 2.03 to 2.25 Å (of which 2 O are now 2.61 to 2.71 Å away). At a charge of 0, with one unpaired electron and 64% of the atoms' spin on one O and one Ag, it has 5 O at 2.03 to 2.23 Å, where Hf had 7 O at 2.03 to 2.25 Å (of which 2 O are now 2.51 to 2.69 Å away), and lies 0.3 Å off the site. At a charge of +1, it has 6 O at 2.03 to 2.24 Å, where Hf had 7 O at 2.03 to 2.25 Å (of which 1 O is now 2.77 Å away), and lies 0.3 Å off the site.", "These energies put the crystal 19 meV per atom above its competing phases of other formulas, which is within the functional's error, so it is taken as level with them, which narrows the chemical potentials' range or fixes them.", "At a charge of −3 the defect can capture a hole from the valence-band top, which frees 2.98 eV. The atoms then move, by 2.6 amu^½ Å in mass-weighted distance, and give 0.91 eV to phonons, so the emission peaks at 2.07 eV. Of that relaxation, 0.30 eV is the correction for the cell's size, mostly for the ions' polarisation beyond it. The motion and its forces are only those within the cell. By the forces that set off that motion, the phonons' mean energy is 59 meV, and so the Huang–Rhys factor is 15. That makes the band 0.55 eV wide at half its height in the cold, and 0.60 eV at 300 K. The two states' parabolas cross 1.2 eV up, which is the classical barrier to capture without light. Any error in HSE06's gap passes into these energies. Stiff modes rule the phonons' mean energy, so the Huang–Rhys factor is a lower bound. This isn't the light of a transition within Ag's own d or f shells, which wasn't calculated. The hole is taken from its band's edge, though by this method it first traps itself in this crystal, by 0.58 eV, which would lower the zero-phonon line by as much. In our tests of an earlier version of this method in GaN, emission peaks were 0.15 to 0.9 eV too low, or 4 to 26% of its gap.", "Where Ag has a partly filled d or f shell, its levels are less sure, since r²SCAN misplaces such a shell.", "O₂ is taken as no richer than at 1000 K and 1 bar, and all else is at 0 K. With the Fermi level less than 2.33 eV below the conduction-band bottom its energy is below zero, so it would form until it had pushed the Fermi level back.", "HSE06 often makes so wide a gap too narrow, by a few tenths of an eV or, in the widest, by over 2 eV, so levels may lie further from one edge or both than is given, and one just inside the true gap may be missed. The edges' error also passes into the formation energies of charged states, and of those with a shallow or localised carrier.", "The chemical potentials rest on energies at 0 K in r²SCAN, by our DFT code, of the elements, the host and any competing phases, each relaxed within its symmetry and searched for lower magnetic states in small cells. Those phases were picked from lists of known and predicted crystals by earlier calculations and learned potentials' estimates, so one may have been missed. Unmeasured cells that seem to be only the host with a little of the guest weren't counted."], "on HSE06": ["Our DFT code then relaxed the perfect cell and nine of the defect's structures in HSE06, on the same lattice. The perfect cell's atoms moved by up to 0.02 Å, which gained 0.13 eV, and the defect's structures were given the same moves beforehand. The valence-band top and the gap of 5.74 eV are HSE06's by our DFT code for the crystal's own cell, whose atoms were relaxed likewise, but on a k-mesh and with its symmetry kept. That widened the gap by 0.03 eV.", "At each structure's end our DFT code searched for a lower electronic state, with the net spin free. The atoms were held in that search, so it can miss a state that is lower only once they have moved. For the states that count it found none more than 0.03 eV lower.", "At a charge of +1 the defect was also relaxed from the structure and spin that it has in DD-RSH-CAM, which gave the state that counts, whose gain on relaxing is from there. At a charge of 0 the defect was also relaxed from the structure and spin that it has in DD-RSH-CAM, which gave no clearly lower state that it holds tightly. At a charge of −1 the defect was also relaxed from the structure and spin that it has in DD-RSH-CAM, which gave no clearly lower state that it holds tightly.", "With r²SCAN, VASP also relaxed the states that are stable or nearly so in a larger supercell, of 192 atoms whose images lie 14.3 Å apart, and corrected them likewise. That changed their energies by +0.01 eV at +1, +0.01 eV at 0, 0.00 eV at −1, −0.04 eV at −2 and −0.02 eV at −3. HSE06 wasn't run in that cell, and its energies at those charges are given the same changes. Any other charge takes the change of the nearest one that was repeated.", "As the Fermi level rises through the gap, the defect's charge goes from +1 to 0, then −1, then −2, then −3. (+1/0) lies 0.60 eV above the valence-band top and 5.13 eV below the conduction-band bottom. (0/−1) lies 1.10 eV above the valence-band top and 4.63 eV below the conduction-band bottom. (−1/−2) lies 1.77 eV above the valence-band top and 3.97 eV below the conduction-band bottom. (−2/−3) lies 2.85 eV above the valence-band top and 2.88 eV below the conduction-band bottom.", "Counting from the valence-band top, the study from r²SCAN's energies, in HSE06's gap of 5.71 eV on r²SCAN's structure, has (+1/0) at 0.74 eV; (0/−1) at 1.32 eV; (−1/−2) at 2.03 eV; (−2/−3) at 2.98 eV.", "At a charge of −3, it has 7 O at 2.19 to 2.56 Å, where Hf had 7 O at 2.04 to 2.26 Å. At a charge of −2, with one unpaired electron and 52% of the atoms' spin on one Ag, it has 5 O at 2.09 to 2.44 Å, where Hf had 7 O at 2.04 to 2.26 Å (of which 2 O are now 2.56 to 2.67 Å away). At a charge of −1, it has 5 O at 2.00 to 2.43 Å, where Hf had 7 O at 2.04 to 2.26 Å (of which 2 O are now 2.59 to 2.72 Å away).", "The defect's own relaxation in HSE06 gained 0.04 eV at +1, 0.07 eV at 0, 0.04 eV at −1, 0.01 eV at −2 and 0.01 eV at −3.", "At a charge of −2 the defect can capture an electron from the conduction-band bottom, which frees 2.88 eV. The atoms then move, by 2.5 amu^½ Å in mass-weighted distance, and give 1.02 eV to phonons, so the emission peaks at 1.86 eV. Of that relaxation, 0.25 eV is the correction for the cell's size, mostly for the ions' polarisation beyond it. The motion and its forces are only those within the cell. By the forces that set off that motion, the phonons' mean energy is 66 meV, and so the Huang–Rhys factor is 16. That makes the band 0.61 eV wide at half its height in the cold, and 0.66 eV at 300 K. The two states' parabolas cross 0.84 eV up, which is the classical barrier to capture without light. Any error in HSE06's gap passes into these energies. Stiff modes rule the phonons' mean energy, so the Huang–Rhys factor is a lower bound. This isn't the light of a transition within Ag's own d or f shells, which wasn't calculated. This hybrid's light, as it's calculated here, wasn't checked against measurement.", "Where Ag has a partly filled d or f shell, its levels are less sure, since its starting structures and spins come from semilocal functionals, and a hybrid too can misplace such a shell.", "HSE06 often makes so wide a gap too narrow, by a few tenths of an eV or, in the widest, by over 2 eV, so levels may lie further from one edge or both than is given, and one just inside the true gap may be missed.", "The search can miss holes that are trapped on separate anions, and the hybrid was given a further start for them only where its notes say so, on one choice of atoms. So a state with several holes may lie lower than any here, by some tenths of an eV or more, which would move or add levels on the valence band's side."], "on DD-RSH-CAM": ["Our DFT code then relaxed the perfect cell and eight of the defect's structures in DD-RSH-CAM, on the same lattice. The perfect cell's atoms moved by up to 0.06 Å, which gained 0.25 eV, and the defect's structures were given the same moves beforehand. The valence-band top and the gap of 6.72 eV are DD-RSH-CAM's by our DFT code for the crystal's own cell, whose atoms were relaxed likewise, but on a k-mesh and with its symmetry kept. That widened the gap by 0.06 eV. DD-RSH-CAM's share of exact exchange falls from 100% at short range to 20% at long range, which is the inverse of the crystal's electronic permittivity, and is half way between at 0.3 Å. Where a band edge is made of d levels whose shell isn't full, DD-RSH-CAM's gap can be far too wide: by 1 to 3 eV in the monoxides from MnO to NiO (Liu et al., 2020, J. Phys.: Condens. Matter 32, 015502). In our tests it is 0.7 eV too wide in TiO₂, whose shell is empty, and in LiCoO₂, whose cobalt has no moment, it is 6.5 eV where HSE06 gives 4.2.", "At each structure's end our DFT code searched for a lower electronic state, with the net spin free. The atoms were held in that search, so it can miss a state that is lower only once they have moved. At a charge of +1 the state that counts is that search's, with opposed moments and no net spin, and lies 0.84 eV below the state with no net spin from which the search began, which is part of its gain on relaxing.", "At a charge of +1 the defect was also relaxed from the structure and spin that it has in HSE06, which gave no clearly lower state that it holds tightly. At a charge of 0 the defect was also relaxed from the structure and spin that it has in HSE06, which gave no clearly lower state that it holds tightly.", "With r²SCAN, VASP also relaxed the states that are stable or nearly so in a larger supercell, of 192 atoms whose images lie 14.3 Å apart, and corrected them likewise. That changed their energies by +0.01 eV at +1, +0.01 eV at 0, 0.00 eV at −1, −0.04 eV at −2 and −0.02 eV at −3. DD-RSH-CAM wasn't run in that cell, and its energies at those charges are given the same changes. Any other charge takes the change of the nearest one that was repeated.", "As the Fermi level rises through the gap, the defect's charge goes from +1 to 0, then −1, then −2, then −3. (+1/0) lies 1.35 eV above the valence-band top and 5.37 eV below the conduction-band bottom. (0/−1) lies 1.82 eV above the valence-band top and 4.90 eV below the conduction-band bottom. (−1/−2) lies 2.07 eV above the valence-band top and 4.65 eV below the conduction-band bottom. (−2/−3) lies 3.28 eV above the valence-band top and 3.44 eV below the conduction-band bottom.", "Counting from the valence-band top, the study from r²SCAN's energies, in HSE06's gap of 5.7 eV, has (+1/0) at 0.74 eV; (0/−1) at 1.32 eV; (−1/−2) at 2.03 eV; (−2/−3) at 2.98 eV. That puts (+1/0) 4.96 eV, (0/−1) 4.39 eV, (−1/−2) 3.67 eV and (−2/−3) 2.72 eV below HSE06's conduction-band bottom.", "At a charge of −3, it has 7 O at 2.20 to 2.58 Å, where Hf had 7 O at 2.04 to 2.30 Å. At a charge of −2, with one unpaired electron and 55% of the atoms' spin on one Ag, it has 6 O at 2.08 to 2.53 Å, where Hf had 7 O at 2.04 to 2.30 Å (of which 1 O is now 2.68 Å away). At a charge of −1, with two unpaired electrons and 59% of the atoms' spin on one Ag and one O, it has 6 O at 2.10 to 2.47 Å, where Hf had 7 O at 2.04 to 2.30 Å (of which 1 O is now 2.70 Å away).", "The defect's own relaxation in DD-RSH-CAM gained 1.12 eV at +1, 0.26 eV at 0, 0.06 eV at −1, 0.03 eV at −2 and 0.03 eV at −3.", "At a charge of −2 the defect can capture an electron from the conduction-band bottom, which frees 3.44 eV. The atoms then move, by 2.5 amu^½ Å in mass-weighted distance, and give 1.23 eV to phonons, so the emission peaks at 2.21 eV. Of that relaxation, 0.30 eV is the correction for the cell's size, mostly for the ions' polarisation beyond it. The motion and its forces are only those within the cell. By the forces that set off that motion, the phonons' mean energy is 68 meV, and so the Huang–Rhys factor is 18. That makes the band 0.68 eV wide at half its height in the cold, and 0.73 eV at 300 K. The two states' parabolas cross 1.0 eV up, which is the classical barrier to capture without light. Any error in DD-RSH-CAM's gap passes into these energies. Stiff modes rule the phonons' mean energy, so the Huang–Rhys factor is a lower bound. This isn't the light of a transition within Ag's own d or f shells, which wasn't calculated. This hybrid's light, as it's calculated here, wasn't checked against measurement.", "Where Ag has a partly filled d or f shell, its levels are less sure, since its starting structures and spins come from semilocal functionals, and a hybrid too can misplace such a shell.", "The search can miss holes that are trapped on separate anions, and the hybrid was given a further start for them only where its notes say so, on one choice of atoms. So a state with several holes may lie lower than any here, by some tenths of an eV or more, which would move or add levels on the valence band's side."]}, "run_times": ["HSE06 single point, with a search for lower states, in our DFT code, 2 runs (96 atoms): 502 to 774 s each on 8 vCPUs (AMD EPYC, Intel Xeon).", "HSE06 relaxation, with a search for lower states, in our DFT code, 10 runs (96 atoms): 505 to 5,942 s each on 8 vCPUs (AMD EPYC, Intel Xeon).", "HSE06 band edges of the host in our DFT code (12 atoms): 17 s on 16 vCPUs (AMD EPYC).", "HSE06 relaxation of the host's own cell in our DFT code (12 atoms): 60 s on 8 vCPUs (Intel Xeon).", "HSE06 band edges of the host in our DFT code (12 atoms): 54 s on 8 vCPUs (Intel Xeon).", "DD-RSH-CAM single point, with a search for lower states, in our DFT code, 2 runs (96 atoms): 465 to 1,252 s each on 8 vCPUs (AMD EPYC).", "DD-RSH-CAM relaxation, with a search for lower states, in our DFT code, 9 runs (96 atoms): 1,147 to 16,432 s each on 8 vCPUs (AMD EPYC, Intel Xeon).", "DD-RSH-CAM band edges of the host in our DFT code (12 atoms): 31 s on 16 vCPUs (AMD EPYC).", "DD-RSH-CAM relaxation of the host's own cell in our DFT code (12 atoms): 119 s on 8 vCPUs (AMD EPYC).", "DD-RSH-CAM band edges of the host in our DFT code (12 atoms): 67 s on 8 vCPUs (AMD EPYC).", "HSE06 single point of a reference in our DFT code, 2 runs (1 to 2 atoms): 16 to 61 s each on 8 vCPUs (AMD EPYC).", "r²SCAN single point, with a search for lower states, in our DFT code, 6 runs (96 atoms): 56 to 476 s each on 8 vCPUs (AMD EPYC, Intel Xeon).", "r²SCAN single point of a reference in our DFT code, 2 runs (1 to 2 atoms): 4 to 7 s each on 8 vCPUs (AMD EPYC).", "G₀W₀ of the host in our DFT code (12 atoms): 27 s on 16 vCPUs (AMD EPYC).", "G₀W₀ of a doped supercell in our DFT code, 3 runs (96 atoms): 115 to 397 s each on 16 vCPUs (AMD EPYC, Intel Xeon)."]}